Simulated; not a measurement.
{"formula": "Ba2Ag4SnSb3", "space_group": "P-4m2", "property": "relaxed structure and formation energy", "method": {"name": "r²SCAN+rVV10", "program": "dft"}, "notes": ["A learned potential took the relaxation's first steps, and DFT finished it. No distortion of lower symmetry was looked for, except any that an order of spins or orbitals brings, so the crystal may be unstable against one.", "The values with spin–orbit coupling rest on a further run, with no atom moved. All the others leave it out.", "The hull is built from a list of measured and predicted phases of these elements, in the same method. Most of those were relaxed by a learned potential and then loosely by DFT, which in a few left the potential's cell as it was.", "In our tests the cohesive energies of 22 transition metals missed by 0.4 eV per atom on average, and a compound carries its elements' errors in proportion.", "The states at the Fermi level are averaged over about 0.1 eV.", "A label such as Ag1 counts that element's sites, in the structure's order.", "The formation energy is relative to bcc Ba, fcc Ag, grey Sn and rhombohedral Sb.", "Our list of phases has no other structure of this formula, so none was compared."], "values": {"formation_energy_eV_per_atom": -0.566, "energy_above_hull_meV_per_atom": 3, "cohesive_energy_eV_per_atom": 3.46, "band_gap_eV": 0.0, "states_at_fermi_level_per_eV_per_atom": 0.31, "unenhanced_sommerfeld_coefficient_mJ_per_K2_per_mol_of_atoms": 0.73, "density_g_per_cm3": 7.42, "volume_Å3_per_atom": 26.64, "magnetic_order": "none", "formation_energy_with_spin_orbit_eV_per_atom": -0.567, "band_gap_with_spin_orbit_eV": 0.0, "states_at_fermi_level_with_spin_orbit_per_eV_per_atom": 0.3, "dimensions_of_bonding": 3, "is_polar": false, "nearest_neighbours_Å": {"Ag–Sb": 2.74, "Ag–Sn": 2.87, "Ba–Sb": 3.59}, "neighbours": {"Ba": "6 Sb (4 at 3.59 and 2 at 3.88 Å), 8 Ag (4 at 3.67 and 4 at 3.70 Å) and 2 Sn at 3.88 Å [1 more Sb at 4.39 Å]", "Ag1 and Ag2": "4 Sb at 2.84 Å, 4 Ag at 3.36 Å and 4 Ba at 3.70 Å", "Ag3": "3 Sb (1 at 2.74 and 2 at 2.87 Å), 2 Sn at 2.87 Å and 4 Ba at 3.67 Å", "Sn": "4 Ag at 2.87 Å, 4 Sb at 3.36 Å and 4 Ba at 3.88 Å [distorted cuboctahedron]", "Sb1": "4 Ag at 2.87 Å, 4 Sn at 3.36 Å and 4 Ba at 3.88 Å [distorted cuboctahedron]", "Sb2": "5 Ag (1 at 2.74 and 4 at 2.84 Å) and 4 Ba at 3.59 Å"}, "lowest_mixture_of_other_formulas": [{"formula": "BaAg2Sb2", "space_group": "C2/m", "share_of_atoms": 0.5, "formation_energy_eV_per_atom": -0.583, "structure_is_from": "our own calculations"}, {"formula": "BaAgSb", "space_group": "P6_3/mmc", "share_of_atoms": 0.3, "formation_energy_eV_per_atom": -0.925, "structure_is_from": "the Materials Project"}, {"formula": "Ag", "share_of_atoms": 0.1}, {"formula": "Sn", "share_of_atoms": 0.1}], "energy_above_that_mixture_meV_per_atom": 3}, "structure": {"cell": {"a": 4.755, "c": 11.785}, "sites": [["Ba", "2g", 0, 0.5, 0.24], ["Ag", "1a", 0, 0, 0], ["Ag", "1b", 0.5, 0.5, 0], ["Ag", "2g", 0, 0.5, 0.6357], ["Sn", "1c", 0.5, 0.5, 0.5], ["Sb", "1d", 0, 0, 0.5], ["Sb", "2g", 0, 0.5, 0.8678]], "relaxed_in": "r²SCAN+rVV10", "before_relaxation": {"source": "a calculated one from the Alexandria database", "space_group": "P-4m2", "cell": {"a": 4.82, "c": 11.948}, "sites": [["Ba", "2g", 0, 0.5, 0.2381], ["Ag", "1a", 0, 0, 0], ["Ag", "1b", 0.5, 0.5, 0], ["Ag", "2g", 0, 0.5, 0.6367], ["Sn", "1c", 0.5, 0.5, 0.5], ["Sb", "1d", 0, 0, 0.5], ["Sb", "2g", 0, 0.5, 0.8686]]}}, "notes_on_the_results": {"notes": ["The relaxed crystal is itself among the listed phases, one from Alexandria.", "No lower state came from starting with parallel spins."], "on_the_method": {"known_error": "On compounds with a large volume per atom in our tests, it missed measured formation enthalpies by 0.06 eV per atom and volumes by 1.7% on average. Its competing phases and elements may have used any of our builds. Put on one zero, their energies agreed within 0.13 meV per atom in nine of ten, but about one magnetic run in fifty ended in another state."}}, "run_times": {"relaxation_and_ground_state": ["The learned potential PET-MAD, first guess at the structure, which DFT may not use (10 atoms): 12 s on 4 vCPUs (Intel Xeon).", "r²SCAN+rVV10 single point, 5 runs (10 atoms): from 16 s (128 k-points, light settings) to 27 s (128 k-points, spin-polarised, light settings) on 4 vCPUs (AMD EPYC), summing to 1.8 min.", "r²SCAN+rVV10 relaxation, 2 runs (10 atoms, 5 steps): 13 s (128 k-points) and 18 s (384 k-points) on 16 vCPUs (AMD EPYC).", "r²SCAN+rVV10 single point with band energies (10 atoms, 192 k-points, bands at 104 k-points): 18 s on 16 vCPUs (AMD EPYC).", "r²SCAN+rVV10 single point with density of states (10 atoms, 72 k-points, 576-point k-mesh for the density of states): 14 s on 16 vCPUs (AMD EPYC).", "r²SCAN+rVV10+SOC single point with density of states (10 atoms, 72 k-points, 576-point k-mesh for the density of states): 37 s on 16 vCPUs (AMD EPYC).", "Together these used 35 vCPU-minutes."]}}